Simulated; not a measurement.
{"formula": "GdY3V4O16", "space_group": "C222", "property": "lattice thermal conductivity", "of": {"temperature_K": 600}, "method": {"name": "the phonons' Boltzmann equation with three-phonon, four-phonon and isotope scattering but none by spins, and wave-like tunnelling between branches, on forces from r²SCAN", "program": "The DFT code, phono3py 4.13 and FourPhonon 1.3, with our own scripts for the force constants", "known_error": "In our test of r²SCAN near 300 K on 7 crystals with such strongly damped phonons, it was typically a factor of 1.4 from the measured value, and mostly too low. None of those was a metal or a magnet, or held hydrogen."}, "notes": ["Gd and Y are ordered here on sites with like surroundings, over which a real sample may mix them at random. The conductivity is the ordered model's. Scattering by disorder is left out, so the disordered alloy's may be several times lower, above all where it mixes unlike masses.", "The conductivity is a mean over directions, for the perfect lattice as it is at 0 K, whether or not that survives to this temperature.", "The force constants were fitted to the forces in 70 randomly displaced supercells, with Born charges found by perturbation theory with PBEsol+U, on the crystal as relaxed in that, with a U of 2.4 eV on V.", "The forces are those of the ferromagnetic state that was calculated, at 0 K. Heat that the spins carry is left out, and so is their scattering of phonons. That scattering would lower the lattice's part, above all where the spins are disordered. In our test at 300 K, MnF₂, MnO and MnTe, and NiO and Fe₂O₃ with a U, came out at 0.7 to 1.4 times their measured conductivities, but Cr₂O₃ at 3.4 times.", "The strongest bonds set the cubic forces' share, which says little of a loosely held atom.", "The carriers' medians are weighted by the heat that each mode carries, and that of the free path needn't be the product of the other two. These medians follow whichever modes still carry the heat, so more scattering can raise them.", "Branches are counted from the lowest at each wavevector.", "The phonons' mesh has 350 wavevectors, and a listed mode's share of the heat is that of all its equivalent wavevectors together. The modes nearest Γ also stand for the longer waves that the mesh misses, so their shares, and those of the lowest frequencies, depend on the mesh.", "Tunnelling between branches is in the conductivity, and is left out of the shares of the heat and of the medians.", "An element's sites are numbered in the order in which the structure lists them.", "The heat capacity and the diffusivity too are the vibrations' alone.", "Wavevectors q are in the reciprocal axes of the conventional cell.", "The remaining notes are on the crystal's structure and ground state.", "In a wide-gap oxide of Ti, V, Nb, Ta, Mo or W, the gap in r²SCAN is typically 0 to 15% below the measured edge of absorption, by our tests.", "r²SCAN can choose the wrong magnetic order, or give one to a crystal that really has none."], "caution": "Some of these results are doubtful; see the notes after them.", "values": {"conductivity_W_per_m_K": 3.6, "conductivity_by_axis_W_per_m_K": {"a": 4.3, "b": 3.2, "c": 3.2}, "isotopically_pure_conductivity_W_per_m_K": 3.6, "conductivity_in_100_nm_grains_W_per_m_K": 3.0, "conductivity_by_axis_within_one_100_nm_grain_W_per_m_K": {"a": 3.8, "b": 2.7, "c": 2.7}, "frequency_below_which_heat_is_carried_in_100_nm_grains_cm-1": {"50%": 74, "90%": 328}, "percent_of_heat_by_the_lowest_three_branches_in_100_nm_grains": 63, "lattice_thermal_diffusivity_mm2_per_s": 1.3, "isochoric_heat_capacity_MJ_per_m3_K": 2.8, "heat_carriers": {"median_free_path_nm": 15, "median_speed_km_per_s": 3.3, "median_lifetime_ps": 3.6, "percent_of_heat_capacity_that_carries_half_the_heat": 1.0}, "frequency_below_which_heat_is_carried_cm-1": {"50%": 70, "90%": 305}, "percent_of_heat_by_frequency_cm-1": {"0 to 50": 30, "50 to 100": 43, "100 to 150": 7, "150 to 200": 6, "200 to 250": 1, "250 to 300": 1, "300 to 350": 3, "350 to 400": 1, "400 to 450": 0, "450 to 500": 1, "over 500": 5}, "percent_of_heat_by_branch": {"1": 28, "2": 23, "3": 19, "4": 4, "5": 3, "6": 1, "7 to 72": 23}, "modes_that_carry_the_most_heat": [{"branch": 3, "at": "q = (1/7, 1/5, 0)", "equivalent_wavevectors": 4, "frequency_cm-1": 70, "speed_km_per_s": 7.2, "lifetime_ps": 5.5, "percent_of_heat": 2.4}, {"branch": 3, "at": "q = (0, 0, 1/5)", "equivalent_wavevectors": 2, "frequency_cm-1": 40, "speed_km_per_s": 5.9, "lifetime_ps": 14, "percent_of_heat": 2.2}, {"branch": 3, "at": "q = (0, 1/5, 0)", "equivalent_wavevectors": 2, "frequency_cm-1": 40, "speed_km_per_s": 5.9, "lifetime_ps": 14, "percent_of_heat": 2.2}, {"branch": 3, "at": "q = (1/7, 0, 1/5)", "equivalent_wavevectors": 4, "frequency_cm-1": 71, "speed_km_per_s": 7.1, "lifetime_ps": 4.8, "percent_of_heat": 2.0}, {"branch": 1, "at": "q = (1/7, 1/5, 1/5)", "equivalent_wavevectors": 8, "frequency_cm-1": 30, "speed_km_per_s": 2.7, "lifetime_ps": 16, "percent_of_heat": 1.8}, {"branch": 3, "at": "q = (1/7, 0, 0)", "equivalent_wavevectors": 2, "frequency_cm-1": 63, "speed_km_per_s": 8.0, "lifetime_ps": 5.1, "percent_of_heat": 1.8}, {"branch": 1, "at": "q = (0, 2/5, 1/5)", "equivalent_wavevectors": 4, "frequency_cm-1": 42, "speed_km_per_s": 5.3, "lifetime_ps": 9.1, "percent_of_heat": 1.6}, {"branch": 1, "at": "q = (0, 1/5, 2/5)", "equivalent_wavevectors": 4, "frequency_cm-1": 41, "speed_km_per_s": 5.3, "lifetime_ps": 9.1, "percent_of_heat": 1.6}], "heat_capacity_weighted_anharmonic_linewidth_percent_of_frequency": 4.5, "cubic_forces_at_classical_thermal_displacements_percent_of_harmonic": 19, "four_phonon_percent_of_heat_carrying_phonons_scattering": 13, "tunnelling_percent_of_conductivity": 21}, "structure": {"cell": {"a": 6.298, "b": 10.111, "c": 10.114}, "sites": [["Gd", "2a", 0, 0, 0], ["Y", "2c", 0.5, 0, 0.5], ["Y", "4k", 0.25, 0.25, 0.2511], ["V", "2b", 0, 0.5, 0], ["V", "2d", 0, 0, 0.5], ["V", "4k", 0.25, 0.25, 0.7475], ["O", "8l", 0.0759, 0.1591, 0.8394], ["O", "8l", 0.0763, 0.3421, 0.6564], ["O", "8l", 0.1717, 0.4076, 0.0923], ["O", "8l", 0.1733, 0.0918, 0.4081]], "relaxed_in": "r²SCAN", "starting_structure": "a calculated one from the Materials Project"}, "ground_state": {"method": "r²SCAN", "program": "dft", "energy_above_hull_meV_per_atom": 1, "magnetic_order": "ferromagnetic", "kind_of_order_is_decided_in_this_method": false}, "notes_on_the_results": {"notes": ["The conductivity would be 16% higher without four-phonon scattering, and 1% higher in the relaxation-time approximation.", "Our own correction for the longest sound waves, which phono3py's mesh samples poorly, gives 9% of the conductivity.", "The grains' walls are taken to scatter every phonon. The conductivity in grains includes 0.77 W/(m K) of tunnelling, which was calculated again with the walls' scattering added to the modes' widths. The values by axis within one grain include tunnelling.", "Tunnelling isn't calculated again for the mean values without four-phonon scattering and with one isotope of each element, but is held at 0.77 W/(m K).", "By the fitted force constants, the lowest optical mode at Γ is 87 cm⁻¹, with 76% of its kinetic energy on O (25% on O2 and 20% on O4) and 11% on Gd; and the lowest mode of the waves that double the cell, at q = (0, 0, 1/2), is 50 cm⁻¹, moving the atoms mostly along a, with 38% of its kinetic energy on Gd, 24% on O (12% on O3), 20% on V (10% on V1) and 18% on Y (18% on Y2). A mode can be low because its atoms are heavy, so these shares needn't show which atom is held most loosely.", "At 600 K its phonons are strongly damped. Heat then also shifts their frequencies, which is left out, and can change the value by a third or more.", "A separate calculation of its harmonic spectrum, by frozen waves, found no imaginary mode at its own wavevectors.", "The remaining notes are on the crystal's structure and ground state.", "The magnetic order is undecided, since the lowest states are too close to rank with confidence."]}, "run_times": {"this_property": ["Drawing of randomly displaced supercells: 2 s on 4 vCPUs (Intel Xeon).", "r²SCAN single point, 74 runs (spin-polarised): from 13 s (72 atoms, 2 k-points) to 1.9 min (120 atoms, 6 k-points) on 16 vCPUs (Intel Xeon), summing to 58 min.", "PBEsol+U single point (24 atoms, 32 k-points, spin-polarised): 30 s on 4 vCPUs (Intel Xeon).", "PBEsol+U single point (24 atoms, 120 k-points, spin-polarised): 27 s on 16 vCPUs (Intel Xeon).", "PBEsol+U relaxation (24 atoms, 32 k-points, spin-polarised, 6 steps): 24 s on 16 vCPUs (Intel Xeon).", "PBEsol+U single point with band energies, 2 runs (24 atoms, 120 k-points, spin-polarised): 38 s (bands at 4 k-points) and 1.8 min (bands at 56 k-points) on 16 vCPUs (Intel Xeon).", "PBEsol+U DFPT permittivity and Born charges with their ground state (24 atoms, 48 k-points, further k-points of its own for the field's response, spin-polarised): 2.1 min on 16 vCPUs (Intel Xeon).", "phono3py and FourPhonon, phonon Boltzmann transport with three-phonon scattering and randomly sampled four-phonon processes, after a fit of force constants to given forces (24 atoms, 350 three-phonon q-points): 6.2 min on 16 vCPUs (Intel Xeon).", "Together these used 19 vCPU-hours."]}}